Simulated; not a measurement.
{"what": "The least recoil energy that knocks F off a surface, as in sputtering and in the ion step of plasma atomic layer etching", "surface": "fluorinated MgO(111), with 13.1 bridging F per nm²", "kick": "It's given to the F atom, along the outward normal.", "series": "Other records change the material, its ending, the modifier, its coverage, the kicked atoms or the angle.", "method": "Born–Oppenheimer molecular dynamics in plane-wave PAW DFT, with r²SCAN in VASP, a cutoff of 400 eV and no dipole correction. It has Γ alone, Gaussian smearing of 0.08 eV, whose free energy it follows, and the PAW files F, Mg and O.", "search": "The kicked atoms are given one common velocity, and the rest start still, at 0 K. Velocity Verlet moves them on VASP's forces, with no thermostat and a time step that keeps each move under about 0.1 Å. As bonds stretch, the electrons are solved again from spin-polarised starts, and a lower state is taken. A trial near the threshold then goes back to about where that state became the lower. The energy that it still gains is added to the outward motion of the kicked atoms and their ligands. A trial ends once the leading atom has turned back, or has come clear, with whatever it carries, by 2.5 Å more than the covalent radii's sum and at least 4 Å, or by 0.8 Å less once it's over the whole slab and pulled by under 0.2 eV/Å. One that does neither in 1.6 ps or 700 steps, or that nears the slab's next image, counts as not leaving. One that is clear counts as leaving if it has energy to spare. That is its kinetic energy along the normal, less the binding that remains and the numerical drift of the total energy, of which a hot molecule, or one with atoms that weren't kicked, is charged only its rise's share. The binding comes from the slab and the fragment calculated apart, each neutral and as it stands. Kicks are tried until one that takes it off and one that doesn't lie within 6%. That assumes that a stronger kick never does less, which can fail where the atom runs into others or can take them with it. Where that seemed likely, a weaker kick was tried too.", "limits": "This is one site and one direction, and counts only the first flight. What leaves is taken to be neutral, and the electrons stay in their lowest state that was found. Their total spin is free to change, which a real flight may be too quick for, and would then cost more. There are no vibrations, which would spread the threshold, and no spin–orbit coupling, which would lower it for a heavy open-shell atom. It isn't the ion energy at which sputtering begins, since an ion passes on only part of its energy, and that has to be turned outwards.", "check_against_measurements": "Three thresholds in r²SCAN were checked against electron-beam damage. A threshold's largest part is the energy to free an atom, which was checked by 24 elements' cohesive energies, without zero-point or spin–orbit terms. In r²SCAN those are a mean of 0.36 eV (6%) off, and the differences between elements 0.51 eV (25%), of which 94% have the right sign. The three thresholds meet the marks that were set beforehand, and those differences miss theirs, of 20%. Neither check has a surface of this sort, so it's unchecked.", "slab": "Mg₃₆F₂₄O₂₄, over 91 Å². The slab was cut from the bulk crystal, with 3 layers of Mg, of which the lowest is held. Its outer plane is of F. Its back has the same ending, which is held too. Its lattice is r²SCAN+rVV10's, from our DFT code. Its free atoms were relaxed in r²SCAN in VASP, to a largest force of 0.03 eV/Å.", "threshold_in_r²SCAN": {"eV": 9.01, "between_eV": [8.698, 9.176], "found": "where the spare energy vanishes, by interpolation", "the_F_leaves_just_above_it_as": "F", "ratio_to_the_frozen_removal_energy": 1.13}, "doubts": ["Some of these results are doubtful; see the notes after them."], "the_kicked_atoms": {"about": "In r²SCAN, before the kick. Bonds are judged by distance, up to 1.25 times the covalent radii's sum, but none is counted between a compound's cations, and only one for an H on a non-metal. Bader's charges scatter by about 0.1 e between like atoms.", "kicked_mass_Da": 19.0, "depth_of_the_F_under_the_highest_atom_Å": 0.0, "bonds_to_the_rest_Å": {"F–Mg": [1.96, 1.96, 1.96]}, "Bader_charges_e": {"the_kicked_F": -0.86, "mean_of_the_atoms_that_hold_it": {"Mg": 1.68}}, "the_slab's_gap_on_these_k_points_eV": 6.27}, "frozen_removal_energy": {"about": "The energy to take the kicked atoms far away with every atom frozen, theirs and the slab's, as single points on the r²SCAN structure. The slab and the free atoms are each neutral, and each the lowest that a few starting spins led to. The other methods start from r²SCAN's electronic states, and only rVV10 has long-range dispersion. Nothing relaxes, so it's more than a desorption energy.", "eV": {"r²SCAN": 7.99, "r²SCAN+rVV10": 8.05, "PBEsol": 8.05, "RPBE": 7.39, "HSE06": 7.69}, "the_methods": "agree that it costs energy", "spread_eV": 0.67, "spread_%_of_r²SCAN's": 8.3, "moments_in_r²SCAN_μB": {"free F": 1, "the slab that is left": 1.0}}, "trials_in_r²SCAN": [{"kick_eV": 8.698, "outcome": "F comes clear, but would fall back", "after_fs": 56, "steps_calculated": 37, "highest_rise_Å": 3.29, "kinetic_energy_along_the_normal_eV": 1.23, "binding_that_remains_eV": 1.44, "spare_eV": -0.29, "gained_by_changes_of_spin_state_eV": 0.01, "drift_of_the_total_energy_%_of_the_kick": 0.9}, {"kick_eV": 9.176, "outcome": "F leaves", "after_fs": 52, "steps_calculated": 37, "highest_rise_Å": 3.29, "kinetic_energy_along_the_normal_eV": 1.71, "binding_that_remains_eV": 1.49, "spare_eV": 0.15, "gained_by_changes_of_spin_state_eV": 0.02, "drift_of_the_total_energy_%_of_the_kick": 0.9}, {"kick_eV": 9.681, "outcome": "F leaves", "after_fs": 48, "steps_calculated": 37, "highest_rise_Å": 3.3, "kinetic_energy_along_the_normal_eV": 2.23, "binding_that_remains_eV": 1.52, "spare_eV": 0.63, "gained_by_changes_of_spin_state_eV": 0.02, "drift_of_the_total_energy_%_of_the_kick": 0.8}, {"kick_eV": 11.49, "outcome": "F leaves", "after_fs": 40, "steps_calculated": 37, "highest_rise_Å": 3.31, "kinetic_energy_along_the_normal_eV": 4.09, "binding_that_remains_eV": 1.53, "spare_eV": 2.47, "gained_by_changes_of_spin_state_eV": 0.03, "drift_of_the_total_energy_%_of_the_kick": 0.8}], "the_slowest_flight_that_left": {"about": "In r²SCAN, after the kick of 9.176 eV. The rise, the kinetic energy and the pull are along the normal, for the centre of mass of the kicked atoms with any ligands that hung on them, less any that have broken away. Their moment is that within the PAW spheres, which hold only part of it.", "columns": ["fs", "rise_Å", "kinetic_energy_eV", "the_cell's_potential_energy_eV", "pull_back_eV_per_Å", "moment_μB"], "rows": [[5.68, 0.54, 8.2, 1.0, 3.11, 0.0], [11.91, 1.07, 6.32, 2.81, 3.6, 0.0], [17.83, 1.52, 4.84, 4.2, 3.05, 0.0], [26.1, 2.05, 3.43, 5.55, 2.28, 0.0], [35.95, 2.58, 2.42, 6.61, 1.57, 0.0], [45.47, 3.02, 1.92, 7.06, 0.9, 0.32]], "hardest_pull_eV_per_Å": 3.62, "at_a_rise_of_Å": 0.89, "as_F_comes_clear": {"angle_from_the_normal_deg": 0, "kinetic_energy_of_its_sideways_motion_eV": 0.0, "kinetic_energy_of_the_slab_eV": 0.33, "largest_move_of_an_atom_of_the_slab_Å": 0.2}}, "least_energy_of_a_particle_that_could_give_the_kick": {"about": "By the kinematics of one elastic head-on collision, from the r²SCAN threshold. They hold only for one direct hit from behind the atom, as by an electron that has crossed a thin foil, and aren't thresholds for a plasma's ions.", "an_ion_eV": {"He": 15.7, "Ne": 9.02, "Ar": 10.3, "Kr": 15.0, "Xe": 20.4}, "an_electron_keV": 72.8}, "tests_of_the_method": {"The frozen removal energy in r²SCAN on a shifted 2×2 mesh": {"eV": 8.02, "difference_eV": 0.02, "difference_%": 0.3}}, "structure": {"about": "In Å, with atoms counted from 0.", "cell": [[10.276, 0.0, 0.0], [-5.138, 8.899, 0.0], [0.0, 0.0, 20.8]], "symbols": ["F", "F", "F", "F", "F", "F", "F", "F", "F", "F", "F", "F", "Mg", "Mg", "Mg", "Mg", "Mg", "Mg", "Mg", "Mg", "Mg", "Mg", "Mg", "Mg", "O", "O", "O", "O", "O", "O", "O", "O", "O", "O", "O", "O", "Mg", "Mg", "Mg", "Mg", "Mg", "Mg", "Mg", "Mg", "Mg", "Mg", "Mg", "Mg", "O", "O", "O", "O", "O", "O", "O", "O", "O", "O", "O", "O", "Mg", "Mg", "Mg", "Mg", "Mg", "Mg", "Mg", "Mg", "Mg", "Mg", "Mg", "Mg", "F", "F", "F", "F", "F", "F", "F", "F", "F", "F", "F", "F"], "positions": [[3.424, 0.003, 2.0], [5.992, 1.486, 2.0], [-1.715, 2.969, 2.0], [0.855, 1.486, 2.0], [3.424, 5.936, 2.0], [8.561, 0.003, 2.0], [-4.283, 7.419, 2.0], [-1.714, 5.936, 2.0], [5.992, 4.452, 2.0], [0.854, 7.419, 2.0], [3.424, 2.969, 2.0], [0.854, 4.452, 2.0], [-0.002, 0.003, 2.96], [7.705, 1.486, 2.961], [2.567, 1.486, 2.961], [5.136, 0.003, 2.961], [-0.002, 5.936, 2.961], [-2.571, 4.452, 2.961], [2.567, 7.419, 2.961], [5.136, 2.969, 2.961], [2.567, 4.452, 2.961], [-0.002, 2.969, 2.961], [-2.57, 7.419, 2.961], [5.136, 5.936, 2.961], [-0.858, 1.486, 4.177], [1.711, 5.936, 4.176], [6.849, 0.003, 4.177], [4.28, 7.419, 4.176], [-0.858, 4.452, 4.177], [-0.858, 7.419, 4.177], [1.711, 0.003, 4.177], [4.28, 1.486, 4.176], [-3.427, 5.936, 4.176], [6.849, 2.969, 4.177], [4.28, 4.452, 4.177], [1.711, 2.969, 4.176], [0.854, 4.452, 5.388], [0.854, 1.486, 5.388], [3.423, 5.936, 5.388], [8.561, 0.003, 5.388], [-1.715, 2.969, 5.388], [-4.284, 7.419, 5.388], [5.992, 4.452, 5.388], [5.992, 1.486, 5.388], [0.854, 7.419, 5.388], [3.423, 2.969, 5.388], [3.423, 0.003, 5.388], [-1.715, 5.936, 5.388], [5.136, 2.969, 6.6], [5.136, 5.936, 6.599], [2.567, 1.486, 6.599], [-0.002, 0.003, 6.599], [2.567, 4.453, 6.599], [-0.002, 2.969, 6.599], [-2.571, 7.419, 6.6], [7.705, 1.486, 6.6], [-0.002, 5.936, 6.6], [2.567, 7.419, 6.599], [5.136, 0.003, 6.6], [-2.571, 4.453, 6.6], [6.848, 2.969, 7.815], [1.71, 2.97, 7.815], [1.71, 0.003, 7.815], [4.279, 7.419, 7.815], [-0.858, 7.419, 7.815], [4.279, 1.486, 7.815], [1.71, 5.936, 7.815], [-0.858, 4.453, 7.815], [6.848, 0.003, 7.816], [-0.858, 1.486, 7.815], [4.279, 4.453, 7.815], [-3.428, 5.936, 7.816], [0.854, 1.486, 8.776], [8.561, 0.003, 8.776], [3.423, 2.97, 8.775], [0.854, 7.419, 8.776], [5.992, 1.486, 8.776], [-1.714, 2.969, 8.776], [3.423, 0.003, 8.776], [5.992, 4.453, 8.776], [-1.715, 5.936, 8.776], [-4.284, 7.419, 8.776], [0.854, 4.453, 8.776], [3.423, 5.936, 8.775]], "held_atoms": [0, 1, 2, 3, 4, 5, 6, 7, 8, 9, 10, 11, 12, 13, 14, 15, 16, 17, 18, 19, 20, 21, 22, 23], "kicked_atoms": [72], "direction_of_the_kick": [0, 0, 1], "moves_of_over_0.2_Å_by_the_end_of_the_trial_at_9.176_eV": {"O 50": [-0.06, 0.0, 0.19], "O 51": [0.03, 0.06, 0.19], "O 53": [0.03, -0.05, 0.19], "F 72": [0.0, 0.0, 3.29]}}, "notes_on_the_results": {"doubts": ["At 8.698 eV much binding remained where the trajectory stopped, 1.44 eV (17% of the kick). That usually means that the fragment still shares charge with the slab, which r²SCAN exaggerates. Any further loss to the slab is neglected.", "At 9.176 eV much binding remained where the trajectory stopped, 1.49 eV (16% of the kick). That usually means that the fragment still shares charge with the slab, which r²SCAN exaggerates. Any further loss to the slab is neglected."]}, "run_times": ["r²SCAN relaxation in VASP (84 atoms): 265 s on 16 vCPUs (AMD EPYC).", "single point in VASP (r²SCAN), 8 runs (83 to 84 atoms): 77 to 434 s each on 16 vCPUs (AMD EPYC, Intel Xeon).", "single points of a free atom or molecule in VASP, in several spin states (r²SCAN) (1 atoms): 45 s on 16 vCPUs (AMD EPYC).", "a leg of a r²SCAN trajectory in VASP, 4 runs (84 atoms): 2,076 to 3,535 s each on 16 vCPUs (AMD EPYC, Intel Xeon).", "single points in VASP (r²SCAN, r²SCAN+rVV10, PBEsol, RPBE), 2 runs (83 to 84 atoms): 128 to 387 s each on 16 vCPUs (Intel Xeon).", "single points of a free atom or molecule in VASP, in several spin states (r²SCAN, r²SCAN+rVV10, PBEsol, RPBE) (1 atoms): 59 s on 16 vCPUs (AMD EPYC).", "r²SCAN single point in VASP, with Bader's charges by critic2 (84 atoms): 82 s on 16 vCPUs (AMD EPYC).", "single points in VASP (r²SCAN, HSE06), 2 runs (83 to 84 atoms): 253 to 528 s each on 16 vCPUs (AMD EPYC, Intel Xeon).", "single points of a free atom or molecule in VASP, in several spin states (r²SCAN, HSE06) (1 atoms): 47 s on 16 vCPUs (AMD EPYC)."]}